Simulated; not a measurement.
{"material": "amorphous SiO₂/largely crystalline HfO₂ with an oxide layer of 75% In and 25% Ti", "family": "dipole layers between amorphous silica and largely crystalline hafnia", "design": {"dopant": "In", "codopant": "Ti", "share": 25}, "added_cations_1e14_per_cm2": {"In": 5.44, "Ti": 1.81}, "method": "Learned potentials made this structure. NEP89 quenched the two films, and PET-MAD relaxed them, and then, with every mass set to 25 u, melted the middle of the stack at 5000 K, held it at 3200 K for 4.5 ps, cooled it to 1400 K in 9 ps and then to 100 K, and relaxed it. r²SCAN at 500 eV (PAW, Γ point, dipole correction) then relaxed it for up to 12 steps, towards 0.12 eV/Å. Atoms tagged 0 stayed where the potentials put them, and those tagged 2 moved as one body. The undoped stacks' and crystalline oxides' values were calculated beforehand in the DFT code, with the same PAW files. A threshold shift is the vacuum step of a blank, which is the same stack with a layer of HfO₂, less this stack's.", "check_against_measurements": "This method missed its check: for six elements, differences between mean shifts were 0.32 V off, where 0.25 was allowed and predicting no change gives 0.44. That supports a large change's direction, and not its size. The other quantities are unchecked. No measured shift was compared for In. Measured with Ti alone, in other stacks: about +0.25 V for 1 nm of its oxide (Maeng et al., Applied Physics Letters 96, 082905, 2010).", "limits": "There is no silicon channel, gate metal or fixed charge, and the layer was put at the interface by hand. The potentials have no explicit long-range electrostatics. PET-MAD's energies favour large dipoles more than r²SCAN's do, so it probably exaggerates differences between layers. The slab's free faces can set its gap. The melt's height is fixed by an assumed volume for each oxide, which the added thickness mostly repeats.", "note": "This is one small glass. Its step scatters from glass to glass by 0.6 to 1.2 V, depending on the layer, so only the mean of many is a prediction. A state's shares are as the DFT code divides it among the atoms, and another division would give other shares.", "zero_of_the_shifts": "The blank only adds HfO₂ to HfO₂, which should shift nothing, yet its vacuum step lies 0.26 ± 0.05 V from that of the stack with no layer, for an unknown cause. So the zero of these shifts is unsure by about that much, and those from the blank were mostly more negative than the measured ones. This layer's mean shift is negative from the blank and positive from the stack with no layer, so the calculation doesn't show which way it moves a threshold.", "threshold_shift_of_all_cells_V": {"mean": -0.043, "standard_error": 0.065, "cells": 127, "mean_from_the_stack_with_no_layer": 0.22}, "r2SCAN": {"vacuum_step_hafnia_less_silica_eV": -1.067, "slab_gap_eV": 2.913, "highest_filled_state_shares": {"O": 0.94, "Si": 0.0, "Hf": 0.05, "Ti": 0.0, "In": 0.01}, "lowest_empty_state_shares": {"O": 0.35, "Si": 0.02, "Hf": 0.02, "Ti": 0.41, "In": 0.19}, "threshold_shift_V": -0.525, "largest_force_left_eV_per_angstrom": 0.879, "dopants": {"In": {"effective_coordination_number": 4.48, "oxygen_bond_angstrom": 2.097, "share_of_its_oxygens_on_Si": 0.57, "share_of_its_oxygens_on_Hf": 0.38}, "Ti": {"effective_coordination_number": 5.37, "oxygen_bond_angstrom": 1.957, "share_of_its_oxygens_on_Si": 0.18, "share_of_its_oxygens_on_Hf": 0.82}}, "Si_O_Si_bridges": 41, "oxygens_on_one_Si": 13, "O_O_bonds": 0}, "structure_from_the_learned_potentials": {"cell_angstrom": [10.5, 10.5, 29.0], "elements": "O O O Si O Si O Si O O O Si Si O Si O Si O O Si O O O Si Si O O O Si Si O Si O Si O Si O Si O Si O O Si O Si O O O O Si O O O O O O O O O O Si O Si O Si O O O O O Si O O O O O Hf O Hf Hf Hf Hf O O O O Hf O O Hf O O Hf O O Hf O O Hf O O O Hf O O O O Hf O Hf Hf O O O Hf O Hf O Hf O Hf O O Hf O O O O O O O O O O Hf Hf O Hf O Hf O O Hf O O O Ti O O O O O In In O In O In O O O In In Ti O", "tags": "000101100101110000010110110111000110101010011011010010101100001101010001111121112211212122222212221121112121221222111212111222212112112122122112111111111111111111111", "positions_angstrom": [[5.747, 2.725, 7.692], [1.735, 3.892, 5.724], [0.318, 4.396, 7.87], [6.383, 2.87, 9.192], [6.294, 5.914, 7.552], [4.435, 5.394, 13.532], [10.032, 4.734, 10.487], [0.259, 4.372, 6.243], [9.318, 0.576, 5.462], [7.945, 5.747, 12.343], [5.131, 6.697, 5.457], [0.66, 8.674, 12.163], [0.253, 5.215, 9.242], [3.376, 1.124, 13.435], [8.843, 1.992, 6.122], [10.344, 5.91, 5.84], [7.461, 5.685, 8.654], [9.013, 8.357, 6.102], [1.593, 8.544, 7.826], [6.354, 9.392, 11.349], [6.5, 4.325, 5.502], [5.648, 9.104, 9.901], [10.002, 7.576, 12.475], [5.953, 2.95, 6.103], [1.628, 8.035, 9.38], [6.553, 7.969, 12.092], [3.918, 0.04, 8.689], [8.231, 10.457, 15.419], [9.138, 6.438, 13.212], [4.297, 8.96, 9.038], [9.634, 3.344, 5.632], [9.035, 6.769, 6.304], [1.346, 0.962, 8.494], [2.63, 7.75, 14.238], [5.338, 4.569, 14.671], [6.416, 5.857, 5.923], [0.695, 8.711, 10.512], [2.049, 9.017, 6.344], [7.265, 1.628, 9.734], [10.226, 0.905, 8.525], [6.963, 6.403, 10.023], [4.352, 7.884, 7.795], [3.193, 3.701, 6.452], [1.268, 6.45, 9.222], [6.656, 6.41, 11.626], [0.735, 9.336, 5.486], [3.124, 8.305, 9.943], [5.322, 5.672, 12.173], [9.304, 1.963, 7.691], [8.363, 1.081, 10.815], [8.743, 6.346, 7.877], [9.842, 10.011, 7.798], [1.396, 6.888, 14.84], [4.4, 3.028, 5.539], [7.796, 10.08, 11.156], [3.531, 5.275, 6.933], [5.072, 2.927, 10.152], [3.105, 4.543, 13.228], [7.236, 1.981, 5.787], [2.794, 10.474, 6.451], [9.833, 9.723, 6.198], [7.792, 6.409, 5.349], [6.067, 3.128, 14.393], [7.494, 5.134, 18.352], [3.943, 6.858, 6.559], [9.791, 0.942, 10.059], [7.516, 4.09, 8.972], [2.13, 8.183, 12.741], [2.828, 7.73, 5.746], [3.059, 2.506, 7.574], [2.815, 0.906, 7.804], [5.403, 10.326, 12.316], [2.106, 0.374, 18.939], [4.186, 0.216, 17.538], [2.992, 9.103, 15.144], [9.827, 0.242, 18.847], [0.498, 5.614, 23.221], [1.847, 4.852, 16.453], [9.18, 3.957, 17.718], [0.53, 1.675, 19.538], [2.249, 8.279, 22.116], [7.497, 5.615, 23.221], [4.11, 2.917, 18.096], [9.536, 4.901, 16.106], [7.499, 6.867, 21.637], [1.115, 0.149, 16.169], [9.248, 8.278, 22.119], [5.66, 0.304, 19.653], [7.496, 4.143, 21.833], [5.745, 3.028, 22.123], [0.497, 9.394, 21.833], [9.246, 4.467, 23.648], [7.499, 0.363, 23.227], [7.496, 1.617, 21.645], [2.201, 5.65, 19.465], [0.498, 0.362, 23.227], [5.752, 9.716, 23.648], [2.248, 4.465, 23.651], [2.456, 4.148, 18.16], [2.334, 2.746, 20.011], [7.5, 9.396, 21.83], [5.798, 8.114, 19.877], [7.442, 6.852, 19.44], [7.081, 7.86, 17.642], [5.742, 1.659, 23.6], [7.104, 2.804, 17.793], [2.246, 6.907, 23.589], [0.618, 7.091, 19.543], [5.747, 6.91, 23.591], [3.996, 5.615, 23.219], [3.967, 6.8, 19.485], [3.994, 4.142, 21.831], [9.246, 9.714, 23.651], [9.249, 1.657, 23.6], [9.773, 10.454, 16.905], [9.2, 7.837, 19.98], [7.678, 8.444, 15.744], [2.245, 1.655, 23.602], [5.675, 9.39, 18.096], [5.745, 4.469, 23.645], [3.906, 1.398, 19.354], [5.824, 2.866, 19.988], [3.989, 8.187, 17.958], [2.245, 3.025, 22.126], [0.497, 6.866, 21.636], [3.998, 6.868, 21.636], [2.25, 9.713, 23.646], [5.827, 9.288, 15.808], [9.25, 6.908, 23.593], [7.646, 3.104, 14.876], [2.351, 8.094, 20.094], [0.497, 1.615, 21.644], [5.718, 5.582, 19.965], [5.664, 1.781, 15.317], [9.246, 3.027, 22.125], [2.512, 9.528, 17.346], [3.994, 1.616, 21.644], [5.75, 8.279, 22.117], [10.106, 5.698, 18.533], [4.0, 0.362, 23.226], [4.002, 9.395, 21.833], [9.115, 2.672, 19.895], [7.346, 1.546, 19.452], [0.498, 4.142, 21.834], [3.999, 6.861, 14.144], [4.307, 5.345, 18.003], [7.444, 1.548, 16.246], [1.192, 8.023, 17.778], [0.345, 10.082, 12.86], [7.341, 0.26, 17.767], [9.192, 1.98, 16.67], [8.36, 7.121, 14.473], [1.413, 0.792, 14.075], [1.458, 4.581, 14.442], [0.598, 3.11, 18.151], [4.726, 10.416, 14.49], [10.079, 5.137, 13.513], [9.209, 3.245, 13.434], [9.482, 8.478, 16.598], [0.589, 2.67, 14.14], [8.522, 1.945, 12.124], [4.643, 1.798, 11.794], [0.17, 6.591, 16.516], [5.731, 4.298, 18.632], [5.956, 2.84, 12.855]]}, "structure_after_r2SCAN": {"cell_angstrom": [10.5, 10.5, 29.0], "elements": "O O O Si O Si O Si O O O Si Si O Si O Si O O Si O O O Si Si O O O Si Si O Si O Si O Si O Si O Si O O Si O Si O O O O Si O O O O O O O O O O Si O Si O Si O O O O O Si O O O O O Hf O Hf Hf Hf Hf O O O O Hf O O Hf O O Hf O O Hf O O Hf O O O Hf O O O O Hf O Hf Hf O O O Hf O Hf O Hf O Hf O O Hf O O O O O O O O O O Hf Hf O Hf O Hf O O Hf O O O Ti O O O O O In In O In O In O O O In In Ti O", "tags": "000101100101110000010110110111000110101010011011010010101100001101010001111121112211212122222212221121112121221222111212111222212112112122122112111111111111111111111", "positions_angstrom": [[5.747, 2.725, 7.692], [1.735, 3.892, 5.724], [0.318, 4.396, 7.87], [6.343, 2.912, 9.189], [6.294, 5.914, 7.552], [4.67, 5.6, 13.331], [10.224, 4.377, 10.499], [0.259, 4.372, 6.243], [9.318, 0.576, 5.462], [8.195, 6.055, 12.211], [5.131, 6.697, 5.457], [0.853, 9.038, 12.054], [0.312, 5.113, 9.289], [3.617, 1.542, 13.515], [8.843, 1.992, 6.122], [10.344, 5.91, 5.84], [7.461, 5.685, 8.654], [9.013, 8.357, 6.102], [1.593, 8.544, 7.826], [6.356, 9.575, 11.316], [6.5, 4.325, 5.502], [5.643, 9.132, 9.905], [10.103, 8.048, 12.406], [5.953, 2.95, 6.103], [1.626, 8.069, 9.378], [6.673, 8.177, 12.095], [3.918, 0.04, 8.689], [8.787, 10.908, 14.967], [9.44, 6.725, 13.049], [4.298, 8.959, 9.043], [9.634, 3.344, 5.632], [9.035, 6.769, 6.304], [1.346, 0.962, 8.494], [2.958, 8.042, 14.011], [5.694, 4.87, 14.419], [6.416, 5.857, 5.923], [0.799, 8.982, 10.404], [2.049, 9.017, 6.344], [7.215, 1.682, 9.752], [10.226, 0.905, 8.525], [7.131, 6.559, 9.954], [4.352, 7.884, 7.795], [3.193, 3.701, 6.452], [1.068, 6.508, 9.365], [6.843, 6.657, 11.552], [0.735, 9.336, 5.486], [3.15, 8.198, 9.909], [5.54, 5.845, 11.958], [9.304, 1.963, 7.691], [8.372, 1.176, 10.793], [8.743, 6.346, 7.877], [9.842, 10.011, 7.798], [1.76, 7.143, 14.613], [4.4, 3.028, 5.539], [7.834, 10.182, 11.123], [3.531, 5.275, 6.933], [5.0, 3.069, 10.055], [3.394, 4.702, 12.976], [7.236, 1.981, 5.787], [2.794, 10.474, 6.451], [9.833, 9.723, 6.198], [7.792, 6.409, 5.349], [6.506, 3.5, 14.044], [8.161, 5.557, 17.812], [3.943, 6.858, 6.559], [9.791, 1.005, 10.037], [7.516, 4.09, 8.972], [2.327, 8.532, 12.577], [2.828, 7.73, 5.746], [3.059, 2.506, 7.574], [2.815, 0.906, 7.804], [5.458, 10.603, 12.206], [2.696, 0.792, 18.579], [4.752, 0.571, 17.129], [3.407, 9.354, 14.936], [10.21, 0.84, 18.599], [1.204, 6.058, 22.757], [2.873, 4.908, 15.88], [9.855, 4.286, 17.321], [1.218, 2.15, 19.104], [2.955, 8.722, 21.652], [8.203, 6.059, 22.757], [4.884, 3.258, 17.665], [10.524, 5.109, 15.667], [8.204, 7.311, 21.173], [1.59, 0.544, 15.97], [9.953, 8.722, 21.655], [6.352, 0.744, 19.198], [8.202, 4.587, 21.369], [6.45, 3.471, 21.659], [1.202, 9.837, 21.369], [9.952, 4.911, 23.184], [8.205, 0.806, 22.763], [8.201, 2.06, 21.181], [2.86, 6.07, 18.926], [1.203, 0.806, 22.763], [6.458, 10.159, 23.184], [2.953, 4.909, 23.186], [3.24, 4.503, 17.659], [3.041, 3.173, 19.556], [8.206, 9.84, 21.366], [6.492, 8.534, 19.436], [8.14, 7.252, 18.979], [7.699, 8.275, 17.207], [6.448, 2.103, 23.135], [7.841, 3.174, 17.366], [2.952, 7.351, 23.124], [1.292, 7.442, 19.106], [6.453, 7.354, 23.127], [4.702, 6.058, 22.755], [4.658, 7.169, 19.041], [4.7, 4.585, 21.367], [9.951, 10.158, 23.187], [9.955, 2.101, 23.135], [10.205, 10.894, 16.652], [9.883, 8.289, 19.523], [8.162, 8.89, 15.317], [2.951, 2.099, 23.138], [6.297, 9.797, 17.69], [6.451, 4.913, 23.181], [4.587, 1.798, 18.931], [6.578, 3.285, 19.553], [4.623, 8.555, 17.552], [2.951, 3.468, 21.662], [1.203, 7.31, 21.172], [4.704, 7.311, 21.172], [2.956, 10.156, 23.182], [6.324, 9.655, 15.458], [9.956, 7.352, 23.129], [8.116, 3.566, 14.416], [3.019, 8.529, 19.599], [1.203, 2.058, 21.18], [6.464, 6.005, 19.522], [6.226, 2.131, 14.981], [9.951, 3.471, 21.661], [3.054, 9.851, 17.071], [4.7, 2.06, 21.18], [6.456, 8.722, 21.653], [10.619, 6.144, 18.099], [4.705, 0.806, 22.762], [4.708, 9.838, 21.368], [9.804, 3.239, 19.439], [8.117, 1.89, 18.985], [1.203, 4.586, 21.37], [4.27, 7.108, 13.835], [5.033, 5.718, 17.605], [8.09, 2.026, 15.671], [1.668, 8.439, 17.367], [0.607, 10.482, 12.671], [8.0, 0.614, 17.288], [9.864, 2.387, 16.198], [8.792, 7.212, 14.458], [1.613, 1.197, 13.918], [1.671, 4.829, 14.213], [1.284, 3.572, 17.734], [5.053, 10.812, 14.386], [10.49, 5.496, 13.002], [9.633, 3.655, 12.594], [9.968, 8.968, 16.156], [0.861, 3.015, 13.543], [8.642, 2.08, 12.058], [4.623, 2.234, 11.858], [0.402, 7.139, 16.144], [6.477, 4.67, 18.207], [6.263, 3.187, 12.526]]}, "run_times": ["melt and quench of 2 cells with the learned potential PET-MAD, 64 runs (165 atoms): 2,012 to 5,506 s each on 4 vCPUs (AMD EPYC, Intel Xeon).", "r²SCAN relaxation, 127 runs (165 atoms): 102 to 1,129 s each on 16 vCPUs (AMD EPYC, Intel Xeon).", "HSE06 single point, 4 runs (165 atoms): 474 to 1,427 s each on 16 vCPUs (AMD EPYC, Intel Xeon)."]}